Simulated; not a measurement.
{"material": "F-43m NiMnSb(110) on Pm-3m Po(110)", "family": "joints between two conductors", "design": {"substrate": "Po", "film": "NiMnSb", "fit": 1}, "method": "One abrupt interface between two stoichiometric slabs in vacuum, at 0 K, with the film strained to the substrate. Indices are on the axes of each space group's standard setting. Each crystal was relaxed beforehand in r²SCAN+rVV10 in VASP. The learned potential PET-MAD ranked its faces and endings, and with D3 chose the arrangement, and but for magnetic metals and some other magnets set the film's thinning and inner displacements and each slab's far face, which DFT holds as they are. r²SCAN+rVV10 in our DFT code (PAW, 480 eV, dipole correction) relaxed up to 6 Å on each side of the interface, and the same atoms of each slab alone, for up to three pairs of endings. The values are those of the pair with the highest work of separation less the cost of its two cuts, which is the potential's less what the bare slabs gain in DFT.", "check_against_measurements": {"summary": "The works were compared with published values for 30 pairs. The 6 pairs of solid elements, whose values rest on estimated surface energies, were 0.27 J/m² off (root mean square), but the 24 of a metal on a carbide, nitride or boride, mostly measured as liquid drops and then raised by 28% (the median by which the solid metals' calculated surface energies exceed their liquids' measured surface tensions), were 1.3 J/m² too high on average, and their differences hardly beat predicting none (1.15 against 1.26 J/m²). The work functions of 41 faces, nearly all of elements, were 0.31 eV off, and 0.11 eV too low on average. Works between other compounds, and the distance, are unchecked. About a fifth of the library was added after this comparison: most of its magnets, ordered alloys and semimetals, every crystal of over 24 atoms, and those with Pr, Nd or a noble gas.", "properties": {"work of separation": {"bar": "missed, with an error in a change of 1.18 J/m², against a bar of 0.45 and 1.44 for predicting no change", "least_change_taken_as_resolved": "1.45 J/m²"}, "contact potential": {"bar": "missed, with an error in a change of 0.41 eV, against a bar of 0.30 and 0.82 for predicting no change", "least_change_taken_as_resolved": "0.45 eV"}}}, "warnings": ["r²SCAN often makes a magnetic metal's moments too large, as it may NiMnSb's.", "Nothing tests how far the two crystals would react in time, or whether this interface could be grown. Other faces, endings or oxygen contents can give very different values."], "caution": "Some of these results are doubtful; see the notes after them.", "substrate": {"formula": "Po", "space_group": "Pm-3m", "lattice_lengths_A": [3.315, 3.315, 3.315], "face": "(110)", "cells_in_the_ending": 1, "outer_planes_before_relaxing": "Po, Po at 2.3 Å", "bare_work_function_eV": 4.6}, "film": {"formula": "NiMnSb", "space_group": "F-43m", "lattice_lengths_A": [5.867, 5.867, 5.867], "face": "(110)", "cells_in_the_ending": 1, "outer_planes_before_relaxing": "NiMnSb, NiMnSb at 2.1 Å", "on_the_relaxed_bare_face": "each element's outermost atom lies at a depth of 0.0 Å for Sb, 0.2 Å for Mn and 0.2 Å for Ni", "note": "The lattice lengths are the unstrained crystal's, and the bare levels the strained film's.", "bare_work_function_eV": 4.55}, "fit": "2 cells of NiMnSb(110) on 3 of Po(110), with [001] along [1-11], in 46.6 Å² and 51 atoms; the film is strained by −2.1% and −2.1% in the plane and +2.3% along its normal", "values": {"work_of_separation_J_per_m2": 1.33, "shortest_distance_across_A": 2.61, "contact_potential_eV": -0.05}, "standard_errors": {}, "definitions": {"work_of_separation_J_per_m2": "The energy to part the interface into two relaxed slabs, with the film still strained.", "shortest_distance_across_A": "The shortest distance between an atom of the substrate and one of the film.", "contact_potential_eV": "The film's work function less the substrate's, on the bare faces that join."}, "search": ["the learned potential PET-MAD, with D3's dispersion, relaxed 32 placings, and has a work of separation of 1.91 J/m² for this one", "NiMnSb ends, before relaxing and in one cell of its face, in NiMnSb, NiMnSb at 2.1 Å", "the potential has no spin, and was given Ti in place of Mn", "in the search, magnetic NiMnSb kept its bulk's structure throughout"], "other_endings": [], "bonding": "shortest distance across 2.61 Å (Ni–Po, the film's atom first); contacts within 1.17 times their covalent radii and 0.7 Å of both atoms' shortest: Ni–Po 4.3 per nm² at 2.61–2.62 Å, Mn–Po 8.6 per nm² at 2.78–2.81 Å", "magnetism": ["bulk NiMnSb is ferromagnetic, with 3.9 µB on Mn and 4.0 µB for each formula unit, which came lowest from 9 collinear starts in VASP's r²SCAN before it was relaxed, by 77 meV for each magnetic atom; longer and non-collinear orders weren't tried, and the real crystal's may differ", "in our DFT code's spheres, which differ from VASP's, its magnetic atoms nearest the interface have 3.8 µB on Mn, against 4.0 µB on Mn at the bare face; inside the slab they have 3.8 µB on Mn", "with spins started as in the bulk, the joined cell has 47.9 µB, and its parts 49.1"], "moments_of_the_structures_atoms_bohr_magnetons": [-0.0, -0.0, 0.0, 0.01, -0.08, 0.0, 0.0, 0.01, 0.01, -0.01, 0.02, 0.0, 0.01, -0.01, -0.08, 3.96, 0.15, -0.1, 3.82, 0.18, -0.04, 3.8, 0.22, -0.06, 3.78, 0.22, -0.06, 3.75, 0.2, -0.05, 3.79, 0.03, -0.09, 3.96, 0.15, -0.1, 3.82, 0.18, -0.04, 3.81, 0.22, -0.06, 3.78, 0.22, -0.06, 3.78, 0.2, -0.06, 3.78, 0.04, -0.09], "structure": {"cell_A": [[3.315, 4.688, 0.0], [-6.63, 4.688, 0.0], [0.0, 0.0, 35.84]], "symbols": "Po Po Po Po Po Po Po Po Po Po Po Po Po Po Po Mn Ni Sb Mn Ni Sb Mn Ni Sb Mn Ni Sb Mn Ni Sb Mn Ni Sb Mn Ni Sb Mn Ni Sb Mn Ni Sb Mn Ni Sb Mn Ni Sb Mn Ni Sb", "substrate_atoms": 15, "positions_from_the_learned_potential_A": [[-3.33, 4.68, 6.5], [-3.33, 7.03, 8.66], [-3.32, 4.69, 10.98], [-3.08, 7.1, 13.24], [-2.12, 5.56, 16.71], [3.3, 4.68, 6.5], [-0.01, 2.34, 8.66], [0.0, 0.0, 10.98], [0.21, 2.08, 13.85], [-4.35, 4.09, 14.69], [-0.02, 4.68, 6.5], [-0.01, 7.03, 8.66], [-0.0, 4.69, 10.98], [0.71, 6.31, 14.54], [1.22, 3.25, 16.7], [-3.87, 3.05, 29.34], [0.28, 5.39, 29.34], [-2.21, 5.39, 29.34], [-0.55, 4.22, 27.21], [-3.04, 4.22, 27.21], [-2.21, 1.88, 27.21], [-3.87, 3.05, 25.09], [0.28, 5.39, 25.09], [-2.21, 5.39, 25.09], [-0.55, 4.22, 22.97], [-3.04, 4.22, 22.97], [-2.21, 1.88, 22.97], [-3.87, 3.05, 20.84], [0.28, 5.39, 20.84], [-2.21, 5.39, 20.84], [-0.55, 4.22, 18.72], [-3.04, 4.22, 18.72], [-2.21, 1.88, 18.72], [-0.55, 0.71, 29.34], [-3.04, 7.74, 29.34], [1.1, 3.05, 29.34], [-3.87, 6.57, 27.21], [0.28, 1.88, 27.21], [-5.53, 4.22, 27.21], [-0.55, 0.71, 25.09], [-3.04, 7.74, 25.09], [1.1, 3.05, 25.09], [-3.87, 6.57, 22.97], [0.28, 1.88, 22.97], [-5.53, 4.22, 22.97], [-0.55, 0.71, 20.84], [-3.04, 7.74, 20.84], [1.1, 3.05, 20.84], [-3.87, 6.57, 18.72], [0.28, 1.88, 18.72], [-5.53, 4.22, 18.72]], "relaxed_positions_A": [[-3.33, 4.68, 6.5], [-3.33, 7.03, 8.66], [-3.32, 4.69, 10.98], [-3.09, 7.09, 13.18], [-2.13, 5.55, 16.75], [3.3, 4.68, 6.5], [-0.01, 2.34, 8.66], [0.0, 0.0, 10.98], [0.18, 2.15, 13.94], [-4.27, 4.16, 14.68], [-0.02, 4.68, 6.5], [-0.01, 7.03, 8.66], [0.0, 4.69, 10.98], [0.67, 6.27, 14.51], [1.26, 3.26, 16.74], [-3.87, 3.05, 29.3], [0.27, 5.39, 29.3], [-2.22, 5.39, 29.3], [-0.56, 4.22, 27.18], [-3.04, 4.22, 27.18], [-2.22, 1.87, 27.18], [-3.87, 3.05, 25.06], [0.27, 5.39, 25.06], [-2.22, 5.39, 25.06], [-0.55, 4.23, 22.95], [-3.04, 4.22, 22.96], [-2.22, 1.86, 22.94], [-3.86, 3.06, 20.83], [0.28, 5.39, 20.85], [-2.22, 5.37, 20.86], [-0.53, 4.26, 18.66], [-3.04, 4.22, 18.8], [-2.23, 1.86, 18.7], [-0.56, 0.7, 29.3], [-3.04, 7.73, 29.3], [1.1, 3.05, 29.3], [-3.87, 6.56, 27.18], [0.27, 1.87, 27.18], [-5.53, 4.22, 27.18], [-0.56, 0.7, 25.06], [-3.04, 7.73, 25.06], [1.1, 3.05, 25.06], [-3.87, 6.57, 22.95], [0.28, 1.88, 22.95], [-5.54, 4.2, 22.94], [-0.55, 0.72, 20.81], [-3.04, 7.74, 20.86], [1.09, 3.03, 20.83], [-3.83, 6.61, 18.68], [0.28, 1.88, 18.74], [-5.53, 4.21, 18.72]], "largest_force_eV_per_A": 0.047}, "notes_on_the_results": {"warnings": ["The joined cell has rearranged, moving an atom of Po in Po by 2.6 Å, and another search could end elsewhere.", "In the joined cell, through much of the slab of Po, some distances between neighbours have changed by about 0.6 Å beyond any strain, so it may no longer have the structure that is named."]}, "run_times": ["structure search with the learned potential PET-MAD and D3 (51 atoms): 62 s on 16 vCPUs (Intel Xeon).", "r²SCAN+rVV10 relaxation of a slab in our DFT code, 2 runs (15 to 51 atoms): 149 to 2,080 s each on 16 vCPUs (Intel Xeon).", "r²SCAN+rVV10 single point of a slab in our DFT code, 2 runs (15 to 51 atoms): 59 to 2,082 s each on 16 vCPUs (Intel Xeon).", "r²SCAN+rVV10 relaxation of a slab in our DFT code (36 atoms): 141 s on 16 vCPUs (Intel Xeon).", "r²SCAN+rVV10 single point of a slab in our DFT code (36 atoms): 111 s on 16 vCPUs (Intel Xeon)."]}